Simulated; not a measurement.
{"formula": "Y2Pt4ZnGe3", "space_group": "P-4m2", "property": "electric field gradients and quadrupole couplings", "method": {"name": "r²SCAN", "program": "dft", "known_error": "In our tests on 74 crystals, 83 quadrupole couplings of various elements lay typically 10% from the measured ones, and within 25% four times in five, though small ones can be far off."}, "notes": ["Spin–orbit coupling is left out, which can move the gradients at and beside Pt. In our tests it moved some heavy elements' by next to nothing, and Bi's in Bi₂Se₃ by over half."], "caution": "Some of these results are doubtful; see the notes after them.", "structure": {"cell": {"a": 4.203, "c": 10.333}, "sites": [["Y", "2g", 0, 0.5, 0.2537], ["Pt", "1a", 0, 0, 0], ["Pt", "1b", 0.5, 0.5, 0], ["Pt", "2g", 0, 0.5, 0.6348], ["Zn", "1c", 0.5, 0.5, 0.5], ["Ge", "1d", 0, 0, 0.5], ["Ge", "2g", 0, 0.5, 0.8661]], "relaxed_in": "r²SCAN", "starting_structure": "a calculated one from the Alexandria database"}, "values": {"sites": null}, "ground_state": {"method": "r²SCAN", "program": "dft", "energy_above_hull_meV_per_atom": 23, "magnetic_order": "none"}, "notes_on_the_results": {"notes": ["The gradients are for atoms at rest. Vzz is the tensor's principal value of largest size, in 10²¹ V/m², and η its asymmetry. A site's number counts its element's sites in the structure's order. None is given as a value, since a gradient at Pt didn't settle.", "The gradient at Pt1 didn't settle, since its Vzz of about +0.37 changes by 0.11 on a coarser mesh of k-points.", "At Pt2, Vzz = +0.67 along c and η = 0. A coarser mesh of k-points changes it by 13%.", "At Pt3, Vzz = +11.7 at right angles to c and η = 0.92.", "By Löwdin's projections, Pt2's d orbitals hold 9.01 electrons, and dxy + dx²−y² − (dxz + dyz)/2 − dz² is −0.01, with z along the axis of Vzz; Pt3's d orbitals hold 9.07 electrons, and dxy + dx²−y² − (dxz + dyz)/2 − dz² is −0.08, with z along the axis of Vzz. These counts move charge from anions to cations, so they compare only between sites with like neighbours, and to about 0.03 electron. A positive imbalance makes Vzz more positive, but uneven p orbitals, which aren't counted, often outweigh it.", "Vzz at other sites: Y +3.23, Zn −1.98, Ge1 −0.14, Ge2 −3.26.", "At another element's site that isn't called unsure, a coarser mesh of k-points may change the gradient by up to a quarter, or by 0.04 × 10²¹ V/m² where it is small."]}, "run_times": {"this_property": ["r²SCAN single point with electric field gradients (10 atoms, 2,250 k-points, 800 eV cutoff): 99 s on 16 vCPUs (AMD EPYC).", "r²SCAN single point with electric field gradients (10 atoms, 968 k-points, 800 eV cutoff): 3.0 min on 4 vCPUs (AMD EPYC).", "r²SCAN single point (10 atoms, 486 k-points): 45 s on 4 vCPUs (AMD EPYC).", "Together these used 41 vCPU-minutes."]}}